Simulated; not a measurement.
{"material": "amorphous SiO₂/largely crystalline HfO₂ with an oxide layer of 75% Al and 25% La", "family": "dipole layers between amorphous silica and largely crystalline hafnia", "design": {"dopant": "Al", "codopant": "La", "share": 25}, "added_cations_1e14_per_cm2": {"Al": 5.44, "La": 1.81}, "method": "Learned potentials made this structure. NEP89 quenched the two films, and PET-MAD relaxed them, and then, with every mass set to 25 u, melted the middle of the stack at 5000 K, held it at 3200 K for 4.5 ps, cooled it to 1400 K in 9 ps and then to 100 K, and relaxed it. r²SCAN at 500 eV (PAW, Γ point, dipole correction) then relaxed it for up to 12 steps, towards 0.12 eV/Å. Atoms tagged 0 stayed where the potentials put them, and those tagged 2 moved as one body. The undoped stacks' and crystalline oxides' values were calculated beforehand in the DFT code, with the same PAW files. A threshold shift is the vacuum step of a blank, which is the same stack with a layer of HfO₂, less this stack's.", "check_against_measurements": "This method missed its check: for six elements, differences between mean shifts were 0.32 V off, where 0.25 was allowed and predicting no change gives 0.44. That supports a large change's direction, and not its size. The other quantities are unchecked. Measured with Al alone, in other stacks: +40 mV for each 10¹⁴/cm² (Suarez-Segovia et al., IEEE Electron Device Letters), and +0.12 V for 0.56 nm of its oxide (Zheng et al., IEEE Transactions on Electron Devices, 2022).", "limits": "There is no silicon channel, gate metal or fixed charge, and the layer was put at the interface by hand. The potentials have no explicit long-range electrostatics. PET-MAD's energies favour large dipoles more than r²SCAN's do, so it probably exaggerates differences between layers. The slab's free faces can set its gap. The melt's height is fixed by an assumed volume for each oxide, which the added thickness mostly repeats.", "note": "This is one small glass. Its step scatters from glass to glass by 0.6 to 1.2 V, depending on the layer, so only the mean of many is a prediction. A state's shares are as the DFT code divides it among the atoms, and another division would give other shares.", "zero_of_the_shifts": "The blank only adds HfO₂ to HfO₂, which should shift nothing, yet its vacuum step lies 0.26 ± 0.05 V from that of the stack with no layer, for an unknown cause. So the zero of these shifts is unsure by about that much, and those from the blank were mostly more negative than the measured ones. This layer's mean shift is negative from the blank and positive from the stack with no layer, so the calculation doesn't show which way it moves a threshold.", "threshold_shift_of_all_cells_V": {"mean": -0.22, "standard_error": 0.081, "cells": 126, "mean_from_the_stack_with_no_layer": 0.052}, "r2SCAN": {"vacuum_step_hafnia_less_silica_eV": -3.886, "slab_gap_eV": 2.115, "highest_filled_state_shares": {"O": 0.95, "Si": 0.03, "Hf": 0.0, "Al": 0.0, "La": 0.02}, "lowest_empty_state_shares": {"O": 0.39, "Si": 0.0, "Hf": 0.61, "Al": 0.0, "La": 0.0}, "threshold_shift_V": 2.241, "largest_force_left_eV_per_angstrom": 0.174, "dopants": {"Al": {"effective_coordination_number": 4.36, "oxygen_bond_angstrom": 1.814, "share_of_its_oxygens_on_Si": 0.45, "share_of_its_oxygens_on_Hf": 0.59}, "La": {"effective_coordination_number": 5.09, "oxygen_bond_angstrom": 2.408, "share_of_its_oxygens_on_Si": 0.7, "share_of_its_oxygens_on_Hf": 0.4}}, "Si_O_Si_bridges": 37, "oxygens_on_one_Si": 22, "O_O_bonds": 0}, "structure_from_the_learned_potentials": {"cell_angstrom": [10.5, 10.5, 29.0], "elements": "O O O O O O Si Si Si O O O Si O Si Si Si Si O O O O O Si O O O Si O O Si O O O Si O O O Si O O Si O O O O O Si Si O Si O O O O O Si O O Si O Si O Si Si Si O O Si O O O O Hf Hf O Hf Hf O O Hf O O O Hf O O O O O O O Hf O Hf O O O O O Hf Hf O O O Hf Hf Hf O Hf O Hf O O O Hf O Hf O O O O O Hf O O O O O Hf O O Hf O Hf O O O Hf O O Hf Hf O Al O O O O Al O O O O Al La Al O La O Al Al O O", "tags": "11001100000011010001100001110101101101101100000100001011100001010101011112222112122221212122212121222122211211112112121221211112221211111111221211111111111111111111", "positions_angstrom": [[2.499, 3.616, 12.713], [0.835, 5.037, 11.286], [2.245, 6.961, 6.221], [9.739, 0.756, 5.434], [1.207, 1.409, 11.714], [7.191, 10.115, 10.378], [4.377, 3.445, 7.002], [8.325, 4.834, 6.782], [2.793, 5.748, 7.149], [3.972, 4.904, 6.37], [1.731, 2.239, 9.072], [9.006, 8.667, 5.762], [2.609, 0.306, 18.956], [5.138, 8.72, 12.897], [6.05, 4.673, 9.01], [9.645, 2.403, 15.578], [5.438, 9.182, 6.838], [8.047, 7.608, 6.559], [8.058, 1.578, 7.205], [3.396, 5.301, 10.782], [3.864, 7.85, 10.743], [2.16, 9.079, 7.971], [0.265, 2.458, 7.011], [9.608, 6.411, 8.793], [4.755, 3.789, 8.562], [6.922, 4.041, 10.201], [10.006, 6.549, 12.929], [1.534, 9.772, 13.568], [3.973, 8.956, 6.163], [8.856, 4.345, 12.01], [6.451, 1.424, 7.083], [7.268, 2.294, 12.13], [6.361, 3.09, 14.921], [10.213, 9.863, 7.641], [9.848, 5.537, 11.67], [9.756, 1.628, 10.04], [1.187, 9.284, 5.564], [5.585, 6.119, 9.588], [6.115, 4.573, 14.383], [9.506, 5.06, 7.895], [9.303, 6.285, 10.354], [2.315, 5.028, 11.916], [5.422, 9.258, 8.481], [1.712, 4.614, 7.621], [3.032, 2.526, 6.888], [6.487, 8.022, 6.432], [5.645, 2.652, 6.37], [4.052, 6.498, 9.897], [9.346, 2.083, 6.345], [3.34, 6.514, 8.462], [2.411, 8.58, 6.435], [6.914, 4.845, 7.629], [2.522, 0.109, 17.379], [8.411, 7.38, 8.168], [0.818, 10.011, 9.885], [10.451, 9.61, 13.186], [0.796, 1.238, 10.11], [0.404, 7.352, 8.565], [8.251, 6.157, 5.845], [1.647, 2.975, 7.643], [6.047, 0.08, 6.279], [4.125, 9.153, 11.668], [5.942, 1.275, 8.615], [7.314, 3.82, 11.766], [10.173, 9.781, 6.02], [5.851, 10.409, 9.578], [8.738, 3.546, 5.861], [4.618, 10.367, 10.724], [0.667, 8.96, 8.585], [6.373, 4.707, 12.773], [2.728, 9.404, 12.524], [7.436, 9.334, 17.724], [5.429, 0.796, 16.273], [2.143, 4.379, 22.034], [9.14, 4.372, 22.04], [0.392, 0.237, 21.742], [0.397, 6.962, 23.135], [7.474, 8.01, 19.345], [5.714, 9.219, 19.879], [7.395, 5.488, 21.755], [8.935, 0.231, 17.89], [7.395, 0.238, 21.749], [5.646, 5.818, 23.566], [0.376, 2.959, 21.551], [3.893, 1.709, 23.135], [2.014, 7.022, 18.888], [2.142, 0.569, 23.552], [2.039, 3.189, 14.964], [5.64, 3.007, 23.519], [0.347, 4.661, 18.026], [2.152, 8.262, 23.498], [3.911, 8.211, 21.546], [0.388, 1.71, 23.134], [9.281, 3.897, 16.032], [3.902, 6.964, 23.134], [7.339, 4.295, 18.041], [9.147, 8.259, 23.512], [9.252, 6.946, 16.038], [2.148, 5.822, 23.558], [2.135, 3.009, 23.501], [5.647, 9.624, 22.03], [0.293, 8.239, 19.283], [9.143, 0.564, 23.56], [3.896, 0.238, 21.74], [5.652, 8.26, 23.51], [7.543, 2.873, 19.457], [5.566, 10.276, 17.907], [5.646, 4.373, 22.042], [6.936, 0.272, 13.947], [3.761, 2.919, 19.421], [2.218, 4.199, 19.881], [9.988, 7.869, 14.297], [5.638, 0.564, 23.557], [4.55, 5.04, 14.639], [9.318, 6.924, 18.972], [7.391, 1.71, 23.142], [6.972, 1.176, 18.667], [9.142, 9.623, 22.033], [5.922, 6.663, 19.805], [9.15, 5.817, 23.564], [3.901, 2.96, 21.553], [10.185, 2.235, 14.064], [3.899, 5.486, 21.75], [2.302, 5.302, 17.752], [4.168, 0.921, 19.12], [5.579, 3.836, 19.742], [4.332, 8.638, 17.794], [9.134, 3.007, 23.517], [7.389, 2.957, 21.557], [2.145, 9.628, 22.026], [9.05, 9.418, 19.891], [0.393, 5.485, 21.749], [4.109, 7.631, 19.413], [9.395, 1.799, 19.079], [0.35, 3.159, 19.44], [9.146, 4.133, 19.983], [1.527, 8.553, 14.711], [10.463, 9.474, 17.786], [2.177, 1.684, 16.197], [7.1, 6.717, 17.583], [0.391, 8.21, 21.549], [7.399, 6.964, 23.141], [8.98, 5.395, 17.303], [7.401, 8.208, 21.551], [1.36, 2.264, 13.27], [1.954, 0.722, 14.285], [2.215, 9.494, 19.835], [2.357, 5.762, 15.877], [8.024, 8.264, 14.26], [6.682, 1.436, 15.194], [2.994, 3.187, 17.541], [8.403, 1.355, 16.072], [4.252, 5.731, 18.226], [1.841, 1.638, 19.503], [6.472, 9.138, 13.998], [8.662, 0.64, 11.768], [7.312, 7.253, 15.763], [5.84, 8.246, 15.428], [3.722, 7.506, 14.802], [7.025, 5.628, 15.201], [6.008, 5.452, 18.479], [2.838, 4.642, 14.417], [0.277, 1.782, 16.677], [2.505, 6.008, 13.225]]}, "structure_after_r2SCAN": {"cell_angstrom": [10.5, 10.5, 29.0], "elements": "O O O O O O Si Si Si O O O Si O Si Si Si Si O O O O O Si O O O Si O O Si O O O Si O O O Si O O Si O O O O O Si Si O Si O O O O O Si O O Si O Si O Si Si Si O O Si O O O O Hf Hf O Hf Hf O O Hf O O O Hf O O O O O O O Hf O Hf O O O O O Hf Hf O O O Hf Hf Hf O Hf O Hf O O O Hf O Hf O O O O O Hf O O O O O Hf O O Hf O Hf O O O Hf O O Hf Hf O Al O O O O Al O O O O Al La Al O La O Al Al O O", "tags": "11001100000011010001100001110101101101101100000100001011100001010101011112222112122221212122212121222122211211112112121221211112221211111111221211111111111111111111", "positions_angstrom": [[2.462, 3.547, 12.545], [0.815, 4.957, 11.098], [2.245, 6.961, 6.221], [9.739, 0.756, 5.434], [1.263, 1.298, 11.604], [7.21, 10.053, 10.331], [4.377, 3.445, 7.002], [8.325, 4.834, 6.782], [2.793, 5.748, 7.149], [3.972, 4.904, 6.37], [1.731, 2.239, 9.072], [9.006, 8.667, 5.762], [2.724, -0.129, 18.454], [5.213, 8.614, 12.851], [6.05, 4.673, 9.01], [9.747, 2.197, 15.376], [5.438, 9.182, 6.838], [8.047, 7.608, 6.559], [8.058, 1.578, 7.205], [3.434, 5.232, 10.69], [3.921, 7.799, 10.706], [2.16, 9.079, 7.971], [0.265, 2.458, 7.011], [9.608, 6.411, 8.793], [4.755, 3.789, 8.562], [6.98, 3.968, 10.105], [10.072, 6.4, 12.868], [1.594, 9.626, 13.426], [3.973, 8.956, 6.163], [8.864, 4.256, 11.963], [6.451, 1.424, 7.083], [7.306, 2.184, 12.038], [6.424, 3.067, 14.804], [10.213, 9.863, 7.641], [9.845, 5.441, 11.576], [9.779, 1.647, 9.968], [1.187, 9.284, 5.564], [5.636, 6.113, 9.61], [6.066, 4.506, 14.178], [9.506, 5.06, 7.895], [9.26, 6.285, 10.35], [2.288, 4.956, 11.737], [5.422, 9.258, 8.481], [1.712, 4.614, 7.621], [3.032, 2.526, 6.888], [6.487, 8.022, 6.432], [5.645, 2.652, 6.37], [4.092, 6.459, 9.857], [9.346, 2.083, 6.345], [3.34, 6.514, 8.462], [2.411, 8.58, 6.435], [6.914, 4.845, 7.629], [2.514, -0.248, 16.885], [8.411, 7.38, 8.168], [0.789, 9.984, 9.882], [10.516, 9.464, 13.071], [0.806, 1.211, 10.028], [0.404, 7.352, 8.565], [8.251, 6.157, 5.845], [1.647, 2.975, 7.643], [6.047, 0.08, 6.279], [4.214, 9.087, 11.608], [5.942, 1.275, 8.615], [7.342, 3.701, 11.651], [10.173, 9.781, 6.02], [5.874, 10.403, 9.55], [8.738, 3.546, 5.861], [4.671, 10.352, 10.732], [0.667, 8.96, 8.585], [6.315, 4.572, 12.581], [2.809, 9.285, 12.434], [7.65, 8.868, 17.263], [5.445, 0.697, 15.963], [2.266, 3.957, 21.586], [9.263, 3.951, 21.592], [0.514, -0.185, 21.294], [0.519, 6.54, 22.687], [7.574, 7.618, 18.981], [5.833, 8.804, 19.366], [7.517, 5.066, 21.307], [9.036, -0.142, 17.54], [7.517, -0.183, 21.301], [5.768, 5.396, 23.118], [0.498, 2.537, 21.103], [4.015, 1.287, 22.687], [2.123, 6.63, 18.603], [2.264, 0.147, 23.104], [2.013, 3.053, 14.777], [5.763, 2.585, 23.072], [0.473, 4.331, 17.68], [2.274, 7.84, 23.05], [4.033, 7.789, 21.099], [0.51, 1.288, 22.686], [9.341, 3.702, 15.71], [4.024, 6.542, 22.687], [7.43, 3.932, 17.675], [9.27, 7.838, 23.064], [9.323, 6.689, 15.846], [2.27, 5.4, 23.11], [2.258, 2.587, 23.053], [5.769, 9.202, 21.583], [0.416, 7.868, 18.859], [9.266, 0.142, 23.112], [4.019, -0.183, 21.292], [5.774, 7.838, 23.062], [7.643, 2.434, 19.007], [5.712, 9.761, 17.248], [5.769, 3.951, 21.595], [7.052, 0.195, 13.752], [3.898, 2.42, 19.006], [2.338, 3.736, 19.468], [10.081, 7.735, 14.194], [5.761, 0.142, 23.11], [4.481, 4.868, 14.45], [9.44, 6.544, 18.691], [7.513, 1.288, 22.694], [7.09, 0.702, 18.226], [9.265, 9.201, 21.585], [6.016, 6.248, 19.484], [9.272, 5.395, 23.116], [4.023, 2.538, 21.106], [10.257, 1.993, 13.876], [4.021, 5.064, 21.302], [2.415, 4.955, 17.448], [4.281, 0.444, 18.603], [5.677, 3.429, 19.336], [4.266, 8.282, 17.367], [9.257, 2.585, 23.07], [7.511, 2.535, 21.109], [2.267, 9.206, 21.579], [9.172, 9.046, 19.477], [0.516, 5.063, 21.301], [4.222, 7.247, 18.992], [9.469, 1.345, 18.819], [0.461, 2.715, 18.932], [9.259, 3.712, 19.523], [1.618, 8.407, 14.567], [10.556, 9.078, 17.348], [2.319, 1.494, 15.917], [7.184, 6.369, 17.327], [0.513, 7.788, 21.101], [7.522, 6.542, 22.694], [9.084, 5.105, 17.059], [7.523, 7.786, 21.104], [1.404, 2.148, 13.104], [2.027, 0.587, 14.092], [2.31, 9.106, 19.393], [2.323, 5.628, 15.653], [8.112, 8.191, 14.183], [6.744, 1.392, 14.943], [3.217, 2.915, 17.178], [8.505, 1.167, 15.851], [4.379, 5.431, 17.825], [1.99, 1.217, 19.051], [6.584, 9.081, 13.864], [8.75, 0.545, 11.629], [7.428, 7.192, 15.635], [5.963, 8.4, 15.438], [3.801, 7.351, 14.66], [6.852, 5.717, 14.891], [6.096, 5.053, 18.139], [2.771, 4.53, 14.19], [0.4, 1.678, 16.544], [2.462, 5.931, 13.053]]}, "run_times": ["melt and quench of 2 cells with the learned potential PET-MAD, 64 runs (164 atoms): 3,128 to 5,920 s each on 4 vCPUs (AMD EPYC).", "r²SCAN relaxation, 128 runs (164 atoms): 128 to 1,549 s each on 16 vCPUs (AMD EPYC, Intel Xeon).", "HSE06 single point, 4 runs (164 atoms): 584 to 747 s each on 16 vCPUs (Intel Xeon)."]}